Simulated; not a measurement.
{"formula": "Ca2PtIrO6", "space_group": "C2/m", "property": "electric field gradients and quadrupole couplings", "method": {"name": "r²SCAN", "program": "dft", "known_error": "These runs use the DFT code's usual PAW data, as the ground state did."}, "notes": ["The gradients are for atoms at rest. Vzz is the tensor's principal value of largest size. A coupling is the size of eQVzz/h, for the isotope's tabulated quadrupole moment Q (Stone, IAEA, INDC(NDS)-0833, 2021). A site's number counts its element's sites in the structure's order.", "Spin–orbit coupling is left out, which can move the gradients at and beside Pt and Ir. In our tests it moved some heavy elements' by next to nothing, and Bi's in Bi₂Se₃ by over half.", "The gradient at Ir depends on how its open d shell is filled, which spin–orbit coupling, left out here, can change. In our tests on four salts of Fe with nearly degenerate d orbitals, the splittings were mostly 1.6 to 3 times too large.", "The remaining notes are on the crystal's structure and ground state.", "The magnetic orders were compared without spin–orbit coupling, which is strong on Ir, and can change which is lowest.", "r²SCAN can choose the wrong magnetic order, or give one to a crystal that really has none."], "caution": "Some of these results are doubtful; see the notes after them.", "structure": {"cell": {"a": 9.856, "b": 3.161, "c": 7.297, "beta": 90.15}, "sites": [["Ca", "4i", 0.2482, 0, 0.2546], ["Pt", "2a", 0, 0, 0], ["Ir", "2c", 0, 0, 0.5], ["O", "4i", 0.0807, 0, 0.7463], ["O", "4i", 0.3712, 0, 0.9552], ["O", "4i", 0.3744, 0, 0.5511]], "relaxed_in": "r²SCAN", "starting_structure": "a calculated one from the Materials Project"}, "values": {"sites": {"Ca": {"Vzz_1e21_V_per_m2": 1.03, "asymmetry": 0.69, "isotope": "43Ca", "quadrupole_coupling_size_MHz": 1.02, "highest_NQR_line_MHz": 0.207}, "Pt": {"Vzz_1e21_V_per_m2": null}, "Ir": {"Vzz_1e21_V_per_m2": 19.4, "asymmetry": 0.9, "Vzz_axis": "along b", "isotope": "191Ir", "quadrupole_coupling_size_MHz": 384, "highest_NQR_line_MHz": 216}, "O1": {"Vzz_1e21_V_per_m2": 10.9, "asymmetry": 0.56, "isotope": "17O", "quadrupole_coupling_size_MHz": 6.75, "highest_NQR_line_MHz": 1.92}, "O2": {"Vzz_1e21_V_per_m2": -14.5, "asymmetry": 0.47, "isotope": "17O", "quadrupole_coupling_size_MHz": 8.95, "highest_NQR_line_MHz": 2.58}, "O3": {"Vzz_1e21_V_per_m2": -9.73, "asymmetry": 0.69, "isotope": "17O", "quadrupole_coupling_size_MHz": 6.03, "highest_NQR_line_MHz": 1.68}}}, "ground_state": {"method": "r²SCAN", "program": "dft", "energy_above_hull_meV_per_atom": 5, "magnetic_order": "antiferromagnetic"}, "notes_on_the_results": {"notes": ["In 10²¹ V/m², Vzz comes out as −18.1 (asymmetry 0.78) at Pt. That isn't given as a value, since it's what is left of large parts that cancel, on which our codes have disagreed.", "By Löwdin's projections in the DFT code, Ir's d orbitals hold 7.02 electrons, and dxy + dx²−y² − (dxz + dyz)/2 − dz² is +0.37, with z along the axis of Vzz. These counts move charge from anions to cations, so they compare only between sites with like neighbours, and to about 0.03 electron. A positive imbalance makes Vzz more positive, but uneven p orbitals, which aren't counted, often outweigh it.", "The gradient at Ir is less sure than the known error says.", "The gradients are those of the magnetic state, whose order, uneven filling of the orbitals or slight distortion can give a site a gradient or an asymmetry that the structure's symmetry forbids. Where it makes a site's atoms differ, the largest is given. Vzz runs from −9.73 to −9.36 at O3. An NQR line leaves out the hyperfine field of that order, which would split it.", "Where the asymmetry is near 1, Vzz's sign and axis say little.", "The remaining notes are on the crystal's structure and ground state.", "Without a U, the gap in r²SCAN of a compound with moments on an open d shell can be several times too narrow.", "We don't give the band gap with spin–orbit coupling, which is in doubt."]}, "run_times": {"this_property": ["r²SCAN single point with electric field gradients (40 atoms, 200 k-points, spin-polarised): 3.1 min on 16 vCPUs (Intel Xeon).", "r²SCAN single point (40 atoms, 200 k-points, spin-polarised): 5.6 min on 16 vCPUs (AMD EPYC).", "Together these used 2.3 vCPU-hours."]}}